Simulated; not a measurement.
{"formula": "La2Au3ZnSn4", "space_group": "P-4m2", "property": "Bader charges", "method": {"name": "r²SCAN, with Bader's analysis of the density", "program": "our DFT code", "known_error": "In our tests on over 100 crystals, our DFT code's and VASP's mean charges of an element differed by 0.01 e in the median, and by about 0.3 e at most, in perchlorates, where our DFT code's match a calculation with all the electrons."}, "notes": ["Sites are numbered by element in the order of the structure's list, and are given only where an element's atoms differ by 0.05 e or more.", "A Bader charge is not an oxidation state: in a salt it's usually smaller, and in an alloy it also counts how the atoms share the space.", "Our own script averages the atoms' charges, and gives any maximum of the density on a bond between two like atoms of a non-metal or metalloid to those atoms.", "Electrons between the atoms, as in an electride, count as an atom's unless the density has a maximum there.", "The values leave out spin–orbit coupling."], "values": {"mean_charges_e": {"La": 1.59, "Au": -1.16, "Zn": -0.01, "Sn": 0.07}, "charges_of_unlike_sites_e": {"Au1": -1.06, "Au2": -1.21, "Sn1": 0.25, "Sn2": 0.26, "Sn3": -0.1}, "mean_basin_volumes_Å3": {"La": 24.4, "Au": 26.7, "Zn": 17.4, "Sn": 23.7}}, "structure": {"cell": {"a": 4.575, "c": 11.535}, "sites": [["La", "2g", 0, 0.5, 0.2377], ["Au", "1a", 0, 0, 0], ["Au", "2g", 0, 0.5, 0.6412], ["Zn", "1b", 0.5, 0.5, 0], ["Sn", "1c", 0.5, 0.5, 0.5], ["Sn", "1d", 0, 0, 0.5], ["Sn", "2g", 0, 0.5, 0.8701]], "relaxed_in": "r²SCAN", "starting_structure": "a calculated one from the Alexandria database"}, "ground_state": {"method": "r²SCAN", "program": "our DFT code", "energy_above_hull_meV_per_atom": 10, "magnetic_order": "none"}, "run_times": {"this_property": ["Our DFT code, r²SCAN single point with Bader charges (10 atoms, 384 k-points): 54 s on 4 vCPUs (AMD EPYC)."]}}